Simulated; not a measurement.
{"material": "amorphous Si oxynitride with 77% N", "nominal_atomic_percent": {"N": 45.49, "O": 13.59, "Si": 40.92}, "how_its_cells_were_made": "The learned potential PET-MAD-S 1.6 cooled 6 melts of about 99 atoms (starting temperature 4000 to 4200 K) at 87 to 93 K/ps, with its pressure corrected to DFT's, to 45% of their starting temperature, and then to 300 K in a few ps. VASP, in r²SCAN+rVV10 without spin, then relaxed each glass's atoms and volume at 0 K. Springs kept the hot anions from pairing. So fast a quench leaves more disorder than a real glass has, and the composition may really crystallise or unmix.", "cell": "Number 4 of 6. One cell's values scatter about the glass's.", "atoms_in_the_cell": {"N": 44, "O": 14, "Si": 40}, "structure": {"method": "A learned potential's quench, last relaxed in r²SCAN+rVV10 by our DFT code.", "cubic_cell_side_angstrom": 10.375, "positions_angstrom": {"N": [[8.3, 9.41, 6.96], [8.1, 9.7, 10.07], [2.68, 5.1, 0.26], [0.21, 8.84, 8.53], [4.07, 2.96, 9.83], [1.74, 3.72, 8.56], [7.53, 7.02, 5.77], [7.96, 1.9, 6.34], [9.67, 3.86, 7.17], [3.41, 8.87, 6.58], [2.11, 6.88, 4.78], [7.04, 7.11, 0.87], [9.86, 5.7, 4.9], [7.61, 4.09, 5.04], [5.34, 5.6, 9.98], [1.79, 4.39, 5.82], [2.91, 1.53, 1.87], [0.22, 5.8, 9.42], [5.36, 8.5, 9.98], [5.2, 3.05, 2.21], [7.73, 4.25, 1.78], [0.18, 0.88, 6.64], [7.33, 6.45, 3.45], [7.54, 1.75, 3.35], [3.85, 4.89, 7.81], [9.29, 1.57, 8.94], [4.42, 4.81, 5.02], [0.26, 0.5, 0.89], [1.81, 6.64, 7.53], [10.33, 3.39, 0.27], [5.49, 0.21, 5.94], [8.12, 4.69, 9.42], [7.21, 7.26, 8.59], [6.49, 4.8, 7.42], [3.56, 9.7, 3.83], [0.53, 8.48, 5.9], [3.05, 9.41, 1.0], [10.04, 2.82, 4.69], [7.63, 2.15, 0.52], [6.57, 0.95, 8.39], [2.92, 4.6, 3.08], [1.88, 1.31, 9.65], [4.12, 6.99, 1.88], [3.9, 2.08, 4.49]], "O": [[10.16, 7.9, 3.39], [5.51, 2.93, 6.39], [1.52, 0.9, 4.08], [5.21, 7.95, 4.7], [9.37, 6.58, 7.53], [8.54, 9.76, 2.12], [1.51, 6.62, 2.03], [9.39, 0.32, 4.4], [5.11, 0.89, 0.42], [7.24, 9.32, 4.18], [5.35, 9.26, 2.04], [9.4, 6.01, 1.71], [3.42, 1.81, 7.29], [10.23, 8.26, 0.79]], "Si": [[0.1, 4.24, 5.59], [6.99, 0.3, 6.94], [7.09, 8.32, 9.95], [2.02, 0.42, 0.79], [4.5, 1.61, 6.08], [2.85, 2.35, 8.73], [0.5, 7.23, 8.45], [8.12, 5.73, 4.8], [3.02, 0.94, 3.52], [4.96, 4.59, 6.62], [0.39, 7.23, 4.74], [0.25, 1.2, 4.95], [0.05, 7.21, 1.96], [2.86, 5.79, 1.81], [7.14, 3.45, 6.58], [6.92, 2.74, 2.02], [8.34, 2.59, 4.6], [2.19, 4.96, 7.41], [7.71, 0.98, 9.58], [3.85, 8.7, 2.46], [4.27, 2.19, 1.0], [8.56, 3.65, 0.37], [5.32, 7.03, 0.62], [0.23, 1.74, 10.06], [10.13, 9.54, 7.07], [6.79, 7.79, 4.41], [8.11, 0.08, 3.45], [8.04, 7.7, 7.2], [4.25, 3.59, 3.65], [9.49, 2.06, 7.34], [4.41, 9.25, 5.34], [9.44, 9.66, 0.79], [2.75, 5.31, 4.66], [4.0, 4.65, 9.58], [9.41, 5.1, 8.39], [1.15, 4.5, 10.01], [7.79, 5.97, 1.91], [4.74, 9.71, 0.56], [6.74, 5.62, 8.94], [2.17, 7.86, 6.3]]}}, "density": {"method": "The volume that VASP's r²SCAN+rVV10 gave after the learned potential's quench.", "known_error": "It was 4% from the measured density (root mean square) in 45 oxide glasses and dense films.", "g_per_cm3": 2.92}, "thermal_conductivity": {"method": "Calculated by the harmonic theory of Allen and Feldman, in r²SCAN+rVV10 without spin, by our plane-wave PAW DFT code. That relaxed the cell's atoms again at its volume, to 0.003 eV/Å, and found its force constants by perturbation theory, at 500 eV and Γ. They were interpolated to 4×4×4 wavevectors, with the long-ranged forces of the Born charges. A mode's diffusivity sums its couplings to the others by the heat flux, and we gave that sum's delta function a Gaussian's standard deviation of 1.9 meV, which is four spacings of the lower half of the modes. The modes have Bose–Einstein statistics, and the structure is frozen at every temperature. Anharmonicity, the long free paths of sound waves, any electrons' heat and a film's interfaces are left out.", "known_error": "It usually reads low, and it failed its check on films. For about 55 bulk oxide glasses at room temperature, it gave a median 0.8 of the measured value, and 0.65 to 1.1 for eight in ten. About a quarter of those were measured as diffusivities, which we multiplied by our own heat capacities. For 19 oxide and nitride films the median was 0.8 too, but that range was 0.5 to 1.6, and it predicted the changes between one laboratory's films no better than assuming none. In–Zn and In–Ga–Zn oxides read 0.45 to 0.75, and no oxide of Hf or Zr could be checked. Other temperatures are nearly unchecked, and the cold values can be much lower still, as Si₃N₄'s was at 100 K.", "cautions": ["Some of these results are doubtful; see the notes after them."], "at_300_k_w_per_m_k": 1.26, "along_x_y_and_z_at_300_k_w_per_m_k": [1.27, 1.29, 1.22], "by_temperature_w_per_m_k": {"100 K": 0.466, "150 K": 0.75, "200 K": 0.97, "250 K": 1.14, "300 K": 1.26, "400 K": 1.43, "500 K": 1.53, "600 K": 1.6}, "notes_on_the_results": {"cautions": ["In this cell, halving or doubling the Gaussian changes the value at 100 K by 16%."]}}, "dielectric_response": {"method": "Perturbation theory in r²SCAN+rVV10 by our DFT code, on a shifted 2×2×2 mesh, with the ions' part from the harmonic modes at Γ. One soft mode can dominate that part in a cell.", "known_error": "These weren't themselves checked against measurements. In 356 oxide cells both constants were a median 2% above those of a method in VASP, whose static constant erred by about 25% against measured oxides. That one was 1.6 to 1.8 times too high for five of nine films with much La or Zr, and only 0.4 to 0.6 of the four highest measured constants, those of Nb₂O₅, SrTa₂O₆, LaLuO₃ and a bismuth borate.", "electronic_dielectric_constant": 3.67, "static_dielectric_constant": 7.24, "mean_born_charges_e": {"N": -2.33, "O": -1.97, "Si": 3.25}}, "run_times": ["r²SCAN+rVV10 relaxation, perturbation theory with a field and Allen–Feldman sums in our DFT code (98 atoms): 307 s on 16 vCPUs (AMD EPYC)."]}